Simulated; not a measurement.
{"formula": "LaRuP", "space_group": "P2_13", "property": "relaxed structure and formation energy", "method": {"name": "r²SCAN", "program": "dft", "known_error": "On compounds other than oxides and halides in our tests, it missed measured formation enthalpies by 0.06 eV per atom and volumes by 1.6% on average. Its competing phases and elements may have used any of our builds. Put on one zero, their energies agreed within 0.13 meV per atom in nine of ten, but about one magnetic run in fifty ended in another state."}, "notes": ["A learned potential took the relaxation's first steps, and DFT finished it. No distortion of lower symmetry was looked for, except any that an order of spins or orbitals brings, so the crystal may be unstable against one.", "The hull is built from a list of measured and predicted phases of these elements, in the same method. Most of those were relaxed by a learned potential and then loosely by DFT, which in a few left the potential's cell as it was.", "In our tests the cohesive energies of 22 transition metals missed by 0.4 eV per atom on average, and a compound carries its elements' errors in proportion.", "The states at the Fermi level are averaged over about 0.1 eV.", "The formation energy is relative to double hcp La, hcp Ru and black P (measured enthalpies usually start from red P or else from white P, which lies higher).", "Our list of phases has no other structure of this formula, so none was compared."], "caution": "Some of these results are doubtful; see the notes after them.", "structure": {"cell": {"a": 6.289}, "sites": [["La", "4a", 0.1173, 0.1173, 0.1173], ["Ru", "4a", 0.4216, 0.4216, 0.4216], ["P", "4a", 0.8352, 0.8352, 0.8352]], "relaxed_in": "r²SCAN", "before_relaxation": {"source": "a calculated one from the Alexandria database", "space_group": "P2_13", "cell": {"a": 6.306}, "sites": [["La", "4a", 0.1138, 0.1138, 0.1138], ["Ru", "4a", 0.421, 0.421, 0.421], ["P", "4a", 0.8323, 0.8323, 0.8323]]}}, "values": {"formation_energy_eV_per_atom": -1.106, "energy_above_hull_meV_per_atom": 109, "cohesive_energy_eV_per_atom": 5.64, "band_gap_eV": 0.0, "states_at_fermi_level_per_eV_per_atom": 0.39, "unenhanced_sommerfeld_coefficient_mJ_per_K2_per_mol_of_atoms": 0.91, "density_g_per_cm3": 7.23, "volume_Å3_per_atom": 20.73, "magnetic_order": "none", "dimensions_of_bonding": 3, "is_polar": false, "nearest_neighbours_Å": {"Ru–P": 2.29, "La–P": 3.07}, "neighbours": {"La": "4 P (1 at 3.07 and 3 at 3.17 Å), 7 Ru (3 at 3.16, 1 at 3.31 and 3 at 3.61 Å) and 6 La at 3.85 Å [3 more P at 3.72 Å]", "Ru": "3 P at 2.29 Å and 7 La (3 at 3.16, 1 at 3.31 and 3 at 3.61 Å)", "P": "3 Ru at 2.29 Å and 4 La (1 at 3.07 and 3 at 3.17 Å)"}, "shortest_distances_of_other_pairs_Å": {"Ru–Ru": 3.94}, "lowest_mixture_of_other_formulas": [{"formula": "LaP", "space_group": "Fm-3m", "share_of_atoms": 0.667, "formation_energy_eV_per_atom": -1.823, "structure_is_from": "the Materials Project"}, {"formula": "Ru", "share_of_atoms": 0.333}], "energy_above_that_mixture_meV_per_atom": 109}, "notes_on_the_results": {"notes": ["In a separate calculation of its elastic constants at 0 K, a strain lowered the structure's energy, so it came out mechanically unstable. These values are for it undistorted.", "Through its 4 P, La shares edges with 3 Ru, and corners with 12 La (La–P–La 75 to 135°) and 6 Ru. Through its 3 P, Ru shares edges with 3 La, and corners with 6 La and 6 Ru (Ru–P–Ru 119°).", "No lower state came from starting with parallel spins."]}, "run_times": {"relaxation_and_ground_state": ["The learned potential PET-MAD, first guess at the structure, which DFT may not use (12 atoms): 10 s on 4 vCPUs (Intel Xeon).", "r²SCAN single point, 5 runs (12 atoms): from 12 s (128 k-points, light settings) to 22 s (128 k-points, spin-polarised, light settings) on 4 vCPUs (AMD EPYC), summing to 92 s.", "r²SCAN relaxation (12 atoms, 250 k-points, 6 steps): 12 s on 16 vCPUs (AMD EPYC).", "r²SCAN single point with band energies (12 atoms, 250 k-points, bands at 60 k-points): 14 s on 16 vCPUs (AMD EPYC).", "Together these used 14 vCPU-minutes."]}}